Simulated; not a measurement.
{"formula": "C16H14O2", "space_group": "P2_12_12", "property": "spin–orbit splittings at the band edges", "method": {"name": "r²SCAN with spin–orbit coupling", "program": "dft", "known_error": "In our tests on 11 semiconductors with no atom heavier than tellurium, r²SCAN's split-off energies were typically 5% under the measured ones (in Carrier and Wei, arXiv:cond-mat/0403409), while its gaps are usually too narrow, and its spin splittings have had only one test against measurement (Sakano et al., arXiv:1205.3005)."}, "notes": ["The bands, and so the gap, were made self-consistent with spin–orbit coupling, with no atom moved.", "Coordinates of k are in the reciprocal axes of the conventional cell.", "The remaining notes are on the crystal's structure and ground state.", "In a crystal of molecules, the gap in r²SCAN+rVV10 was typically 35 to 45% narrower than by G₀W₀ in our tests."], "values": {"r²SCAN_gap_without_the_coupling_eV": 3.17, "r²SCAN_gap_with_the_coupling_eV": 3.17, "valence_top_at": "Γ", "conduction_bottom_at": "zone-boundary point k = (0, 0, 0.5)", "valence_spin_splitting_meV": 0, "valence_spin_splitting_coefficient_α_eV_Å": "under 0.05", "conduction_spin_splitting_meV": 0, "conduction_spin_splitting_coefficient_α_eV_Å": "under 0.05"}, "structure": {"cell": {"a": 8.026, "b": 14.046, "c": 5.145}, "sites": [["C", "4c", 0.0074, 0.0536, 0.0556], ["C", "4c", 0.0249, 0.2591, 0.9446], ["C", "4c", 0.0301, 0.3565, 0.896], ["C", "4c", 0.1082, 0.091, 0.8299], ["C", "4c", 0.1093, 0.1955, 0.7823], ["C", "4c", 0.1186, 0.3907, 0.6831], ["C", "4c", 0.1987, 0.2309, 0.5695], ["C", "4c", 0.2025, 0.3277, 0.5199], ["H", "4c", 0.0335, 0.5949, 1.0265], ["H", "4c", 0.0442, 0.7666, 0.1113], ["H", "4c", 0.0667, 0.0774, 0.2365], ["H", "4c", 0.1156, 0.9133, 0.0533], ["H", "4c", 0.126, 0.4663, 0.6428], ["H", "4c", 0.2288, 0.8557, 0.6441], ["H", "4c", 0.234, 0.6813, 0.5533], ["O", "4c", 0.1884, 0.0371, 0.6912]], "relaxed_in": "r²SCAN+rVV10", "starting_structure": "a measured one from the Crystallography Open Database"}, "ground_state": {"method": "r²SCAN+rVV10", "program": "dft", "energy_above_hull_meV_per_atom": 174, "magnetic_order": "none"}, "notes_on_the_results": {"notes": ["Without the coupling, neither edge is a threefold level that lies clear of the other bands, so no split-off energy is given.", "Spins at the valence edge: the band's two branches lie within 1 meV of each other. Near Γ they have no splitting that is linear in k, or one with a coefficient under 0.05 eV Å.", "Spins at the conduction edge: the band's two branches lie within 1 meV of each other. Near the zone-boundary point k = (0, 0, 0.5) they have no splitting that is linear in k, or one with a coefficient under 0.05 eV Å.", "The remaining notes are on the crystal's structure and ground state.", "Its volume ends 8% smaller than in the measured structure from which it began. The calculation leaves out thermal and zero-point expansion."]}, "run_times": {"this_property": ["r²SCAN single point, 2 runs (64 atoms): 20 s (24 k-points) and 38 s (72 k-points) on 16 vCPUs (Intel Xeon).", "r²SCAN single point with band energies, 2 runs (64 atoms, 24 k-points): 23 s (bands at 26 k-points) and 79 s (bands at 78 k-points) on 16 vCPUs (Intel Xeon).", "r²SCAN+SOC single point with band energies (64 atoms, 24 k-points, with a search for the band edges over many further k-points): 2.8 min on 16 vCPUs (Intel Xeon).", "Together these used 87 vCPU-minutes."]}}